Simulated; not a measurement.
{"formula": "Ag2AlBO4", "space_group": "I-4", "property": "surface energy and band edges", "of": {"face": "(1 0 1)", "terminations": ["Ag, with O at 0.36 Å beneath it as cut", "BO, with O at 0.44 Å beneath it as cut"]}, "method": {"name": "r²SCAN on a slab, with HSE06 for the band edges that are marked so", "program": "dft", "known_error": "In our tests on ten faces, ionisation energies were on average 0.4 eV off in HSE06 and 0.8 in r²SCAN, and up to 1.1 and 1.7 too low (MgO), and seven faces' affinities 0.3 and 0.4 eV off on average, and up to 0.9 and 1.2; the surface energy is untested."}, "notes": ["The band edges are the crystal's own, and leave out the face's states in the gap, which either side may hold.", "The cut breaks 14.0 Ag–O (2.38 to 2.45 Å) and 4.7 B–O (1.48 Å) bonds per nm², besides 4.7 Ag–Ag (3.05 Å) contacts, for the two new faces together.", "The slab's two sides differ, so its energy and stress are their means, and any pair of numbers is in the order of the terminations.", "The slab is bare and stoichiometric. A learned potential (PET-OMat) chose its cut and starting positions, from which r²SCAN relaxed it, with its middle held. A reconstruction may have been missed.", "The remaining notes are on the crystal's structure and ground state.", "r²SCAN puts Cu's and Ag's filled d levels too high, so such a compound's gap is typically 0.8 to 1.5 eV too narrow, and can close."], "structure": {"cell": {"a": 4.837, "c": 7.427}, "sites": [["Ag", "2a", 0, 0, 0], ["Ag", "2c", 0, 0.5, 0.25], ["Al", "2b", 0, 0, 0.5], ["B", "2d", 0, 0.5, 0.75], ["O", "8g", 0.1141, 0.2762, 0.6354]], "relaxed_in": "r²SCAN", "starting_structure": "a calculated one from the Alexandria database", "slab": {"atoms": 80, "thickness_A": 20.3, "surface_cell": {"a": 5.05, "b": 8.5, "gamma": 92.8}}}, "values": {"mean_surface_energy_J_per_m2": 0.61, "ionisation_energy_eV": [5.27, 7.01], "electron_affinity_eV": [3.94, 5.68], "ionisation_energy_hse06_eV": [5.88, 7.92], "electron_affinity_hse06_eV": [3.4, 5.44], "filled_surface_states_above_valence_top_eV": 0.22, "empty_surface_states_below_conduction_bottom_eV": 0.3, "mean_tensile_surface_stress_averaged_over_directions_N_per_m": 0.3, "outer_atoms_move_out_from_slab_middle_A": [{"Ag": -0.17}, {"O": -0.25, "B": -0.45}]}, "ground_state": {"method": "r²SCAN", "program": "dft", "energy_above_hull_meV_per_atom": 71, "magnetic_order": "none"}, "notes_on_the_results": {"notes": ["Relaxing doubles the face's cell."]}, "run_times": {"this_property": ["The learned potential PET-OMat, first guess at the structure, which DFT may not use (8 atoms): 8 s on 4 vCPUs (Intel Xeon).", "The learned potential PET-OMat, screening and relaxations of candidate slabs, 4 runs (at most 128 atoms): from 3.0 min (1 face) to 11 min (14 faces) on 16 vCPUs (AMD EPYC), summing to 21 min.", "r²SCAN single point, 12 runs: from 22 s (48 atoms, 8 k-points, cell with vacuum) to 6.3 min (88 atoms, 55 k-points, cell with vacuum) on 16 vCPUs, summing to 18 min.", "r²SCAN single point, 3 runs: from 12 s (8 atoms, 120 k-points) to 40 s (40 atoms, 6 k-points, cell with vacuum) on 4 vCPUs (Intel Xeon), summing to 78 s.", "r²SCAN relaxation in a fixed cell, 3 runs (cell with vacuum): from 1.8 min (40 atoms, 12 k-points, 6 steps) to 3.0 min (48 atoms, 8 k-points, 6 steps) on 4 vCPUs (Intel Xeon), summing to 7.3 min.", "r²SCAN single point, 6 runs: from 7 s (8 atoms, 150 k-points) to 4.0 min (48 atoms, 24 k-points, cell with vacuum) on 4 vCPUs (Intel Xeon), summing to 6.7 min.", "r²SCAN relaxation in a fixed cell, 3 runs (cell with vacuum): from 58 s (64 atoms, 12 k-points, 6 steps) to 3.3 min (80 atoms, 15 k-points, 7 steps) on 16 vCPUs (Intel Xeon), summing to 6.3 min.", "r²SCAN single point with band energies, 3 runs (cell with vacuum): from 76 s (64 atoms, 15 k-points, bands at 22 k-points) to 3.1 min (80 atoms, 24 k-points, bands at 29 k-points) on 16 vCPUs (Intel Xeon), summing to 5.9 min.", "r²SCAN single point with band energies, 2 runs (8 atoms, bands at 1 k-point): 7 s (75 k-points) and 10 s (6×6×6 k-mesh) on 4 vCPUs (Intel Xeon).", "HSE06 single point with band energies (8 atoms, 6×6×6 k-mesh, bands at 1 k-point): 17 s on 16 vCPUs (AMD EPYC).", "HSE06 single point, 3 runs (cell with vacuum): from 62 s (40 atoms, 6 k-points) to 3.4 min (48 atoms, 8 k-points) on 16 vCPUs (Intel Xeon), summing to 7.4 min.", "Together these used 17 vCPU-hours.", "These runs were for 4 cuts of its faces together."]}}